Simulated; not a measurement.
{"material": "amorphous Si₉₃Zr₇ oxynitride with 20% N", "nominal_atomic_percent": {"N": 12.9, "O": 51.61, "Si": 33.0, "Zr": 2.48}, "how_its_cells_were_made": "The learned potential PET-MAD-S 1.6 cooled 6 melts of about 99 atoms (starting temperature 4200 to 4500 K) at 92 to 99 K/ps, with its pressure corrected to DFT's, to 45% of their starting temperature, and then to 300 K in a few ps. VASP, in r²SCAN+rVV10 without spin, then relaxed each glass's atoms and volume at 0 K. Springs kept the hot anions from pairing. So fast a quench leaves more disorder than a real glass has, and the composition may really crystallise or unmix.", "cell": "Number 6 of 6. One cell's values scatter about the glass's.", "atoms_in_the_cell": {"N": 12, "O": 50, "Si": 31, "Zr": 3}, "structure": {"method": "A learned potential's quench, last relaxed in r²SCAN+rVV10 by our DFT code.", "cubic_cell_side_angstrom": 11.066, "positions_angstrom": {"N": [[6.29, 0.69, 4.93], [3.95, 2.19, 6.09], [10.45, 1.42, 3.5], [1.44, 4.02, 6.6], [4.76, 7.37, 6.15], [8.15, 2.42, 3.27], [4.61, 4.98, 6.18], [0.94, 10.38, 3.65], [4.45, 10.34, 6.38], [8.94, 7.46, 3.97], [8.68, 2.06, 5.75], [5.06, 3.5, 10.43]], "O": [[1.91, 1.41, 7.58], [1.12, 8.11, 2.18], [5.51, 3.31, 7.97], [9.94, 3.77, 7.28], [8.24, 2.33, 8.64], [0.86, 10.61, 9.09], [7.69, 5.31, 2.36], [10.36, 1.14, 7.65], [6.57, 9.0, 5.23], [5.97, 8.49, 0.04], [2.83, 3.82, 8.74], [6.1, 3.4, 2.05], [2.71, 1.64, 10.86], [1.49, 1.78, 5.01], [6.75, 6.09, 4.65], [7.39, 4.65, 9.37], [1.85, 1.45, 2.36], [4.81, 5.46, 1.1], [2.96, 10.03, 1.98], [5.51, 10.02, 2.27], [0.87, 3.25, 0.8], [4.25, 7.77, 1.64], [4.66, 0.42, 8.89], [6.38, 3.33, 5.35], [0.78, 10.37, 6.42], [8.48, 10.73, 2.49], [10.53, 3.78, 4.68], [2.74, 6.28, 7.68], [6.86, 7.85, 2.59], [0.76, 10.14, 0.67], [3.51, 3.28, 1.61], [9.61, 10.02, 5.09], [0.3, 6.17, 0.57], [2.67, 6.6, 10.49], [9.52, 3.9, 1.78], [4.37, 6.06, 3.67], [0.05, 6.06, 3.32], [7.7, 3.09, 0.31], [2.87, 9.35, 10.31], [4.77, 8.74, 8.54], [9.91, 3.54, 10.23], [10.52, 5.98, 5.9], [0.59, 8.12, 9.91], [0.74, 5.53, 9.03], [5.11, 5.9, 8.75], [9.81, 1.5, 0.93], [3.83, 0.44, 3.98], [2.37, 5.85, 2.14], [4.12, 8.94, 4.15], [0.35, 8.14, 4.99]], "Si": [[5.75, 8.54, 1.61], [5.2, 6.1, 5.04], [3.9, 6.25, 2.17], [0.67, 0.31, 7.68], [7.21, 2.02, 4.82], [10.45, 6.91, 4.55], [0.9, 6.52, 2.04], [9.58, 2.54, 4.37], [4.69, 0.73, 5.35], [7.79, 3.7, 1.92], [4.3, 6.22, 7.3], [4.09, 10.18, 3.09], [0.14, 9.73, 5.05], [1.39, 9.68, 2.12], [8.32, 3.39, 9.91], [10.88, 4.43, 6.12], [1.25, 9.57, 10.28], [5.13, 3.42, 6.36], [4.6, 10.21, 8.01], [1.01, 1.03, 3.65], [2.21, 2.44, 6.29], [4.99, 8.91, 5.53], [1.89, 4.92, 8.04], [7.64, 6.55, 3.36], [10.33, 3.07, 0.67], [1.06, 6.59, 10.25], [5.79, 4.42, 9.2], [9.25, 2.29, 7.35], [9.21, 1.07, 2.38], [2.22, 2.42, 1.14], [4.93, 3.82, 1.04]], "Zr": [[8.06, 9.46, 4.05], [3.79, 2.22, 9.36], [4.17, 7.88, 10.3]]}}, "density": {"method": "The volume that VASP's r²SCAN+rVV10 gave after the learned potential's quench.", "known_error": "It was 4% from the measured density (root mean square) in 45 oxide glasses and dense films.", "g_per_cm3": 2.59}, "thermal_conductivity": {"method": "Calculated by the harmonic theory of Allen and Feldman, in r²SCAN+rVV10 without spin, by our plane-wave PAW DFT code. That relaxed the cell's atoms again at its volume, to 0.003 eV/Å, and found its force constants by perturbation theory, at 500 eV and Γ. They were interpolated to 4×4×4 wavevectors, with the long-ranged forces of the Born charges. A mode's diffusivity sums its couplings to the others by the heat flux, and we gave that sum's delta function a Gaussian's standard deviation of 1.6 meV, which is four spacings of the lower half of the modes. The modes have Bose–Einstein statistics, and the structure is frozen at every temperature. Anharmonicity, the long free paths of sound waves, any electrons' heat and a film's interfaces are left out.", "known_error": "It usually reads low, and it failed its check on films. For about 55 bulk oxide glasses at room temperature, it gave a median 0.8 of the measured value, and 0.65 to 1.1 for eight in ten. About a quarter of those were measured as diffusivities, which we multiplied by our own heat capacities. For 19 oxide and nitride films the median was 0.8 too, but that range was 0.5 to 1.6, and it predicted the changes between one laboratory's films no better than assuming none. In–Zn and In–Ga–Zn oxides read 0.45 to 0.75, and no oxide of Hf or Zr could be checked. Other temperatures are nearly unchecked, and the cold values can be much lower still, as Si₃N₄'s was at 100 K.", "at_300_k_w_per_m_k": 0.815, "along_x_y_and_z_at_300_k_w_per_m_k": [0.814, 0.782, 0.848], "by_temperature_w_per_m_k": {"100 K": 0.359, "150 K": 0.526, "200 K": 0.65, "250 K": 0.743, "300 K": 0.815, "400 K": 0.915, "500 K": 0.979, "600 K": 1.02}}, "dielectric_response": {"method": "Perturbation theory in r²SCAN+rVV10 by our DFT code, on a shifted 2×2×2 mesh, with the ions' part from the harmonic modes at Γ. One soft mode can dominate that part in a cell.", "known_error": "These weren't themselves checked against measurements. In 356 oxide cells both constants were a median 2% above those of a method in VASP, whose static constant erred by about 25% against measured oxides. That one was 1.6 to 1.8 times too high for five of nine films with much La or Zr, and only 0.4 to 0.6 of the four highest measured constants, those of Nb₂O₅, SrTa₂O₆, LaLuO₃ and a bismuth borate.", "electronic_dielectric_constant": 2.6, "static_dielectric_constant": 5.27, "mean_born_charges_e": {"N": -2.11, "O": -1.76, "Si": 3.23, "Zr": 4.32}}, "run_times": ["r²SCAN+rVV10 relaxation, perturbation theory with a field and Allen–Feldman sums in our DFT code (96 atoms): 349 s on 16 vCPUs (AMD EPYC)."]}